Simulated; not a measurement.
{"material": "amorphous Sc₀.₅Si₀.₅O₁.₀₇N₀.₄₆ on 4H-SiC", "family": "amorphous insulators on GaN and silicon carbide", "design": {"channel": "4H-SiC", "host": "Sc", "guest": "Si", "share": 0.5, "nitrogen": 0.3}, "what": "one cell of amorphous Sc₀.₅Si₀.₅O₁.₀₇N₀.₄₆", "formula": "Sc23N21O49Si23", "method": "Quenched from the melt with the learned potential PET-MAD, which also gave the vibrations, and relaxed with its cell in r²SCAN (our DFT code). The gap with vibrations is from one snapshot, so its difference from the gap at rest is noisy. A gap is at Γ. It passes over one filled level for every 20 anions, and up to as many empty ones that are spread over fewer than ten atoms. The optical permittivity is from r²SCAN in VASP.", "check_against_measurements": {"summary": "Barriers for holes were compared with 18 photoemission values from three groups, mostly of simple oxides on GaN. A change of insulator within one group's values was 0.63 eV off, against 1.03 eV for predicting no change, but among the metal oxides alone it was hardly better than predicting no change. Barriers for electrons failed the same check (1.6 eV off, no better than no change), and oxynitrides, the interface's own dipole and the other properties are unchecked.", "properties": {"barrier for holes": {"bar": "missed, with an error in a change of 0.63 eV, where 0.5 was allowed and predicting no change gives 1.03", "least_change_taken_as_resolved": "0.65 eV"}}, "failed": {"barrier for electrons": "an error in a change of 1.63 eV, against a bar of 0.50 and 1.60 for predicting no change"}}, "known_limit": "Against 12 measured cases on GaN and SiC, ten of this method's conduction edges were within about 0.8 eV, as often high as low. MgO's was about 3 eV too low, and that of an oxide of Al and Ti 1.5 eV too high. So a change in the barrier for electrons between insulators was no better than predicting none.", "caveats": ["By our own rule, a cell is partly crystallised if its cations' strongest Bragg peak is over half a perfect crystal's. Glassy ones have 0.15 to 0.4 of it, and some lie between.", "The hybrid's gaps of these glasses can miss those of real films by about 2 eV either way. Silica's is 9.9 eV against a measured 8.9 (Afanas'ev and Stesmans, 2000), and MgO's barriers on GaN are 2.3 eV for holes and 0.1 for electrons, against a measured 1.2 and 2.8 (Supardan and colleagues, 2019)."], "quench_ps": 13.8, "partly_crystallised": false, "density_g_cm3": 3.2, "optical_permittivity_zz": 3.876, "gap_ev": {"r2scan": 3.658, "hse06": 4.798, "dielectric_dependent_pbe0": 5.639, "dielectric_dependent_pbe0_with_vibrations": 5.429}, "cations": {"Sc": {"anions_around": 6.043, "median_bond_angstrom": 2.187}, "Si": {"anions_around": 4.0, "median_bond_angstrom": 1.67}}, "largest_force_left_ev_angstrom": 0.02, "structure_from_learned_potential": {"lattice_angstrom": [[11.285, 0.0, 0.0], [0.0, 11.285, 0.0], [0.0, 0.0, 11.285]], "sites_fractional": [["N", 0.0608, 0.3798, 0.4869], ["Sc", 0.3989, 0.9631, 0.6773], ["N", 0.6312, 0.9462, 0.1359], ["N", 0.907, 0.2988, 0.2742], ["Sc", 0.0352, 0.5147, 0.5976], ["O", 0.7186, 0.7078, 0.2656], ["Si", 0.8597, 0.2059, 0.3879], ["Si", 0.8486, 0.715, 0.2012], ["Si", 0.8575, 0.5025, 0.0257], ["O", 0.4634, 0.3511, 0.5162], ["O", 0.8641, 0.4908, 0.6745], ["Sc", 0.6385, 0.019, 0.3394], ["O", 0.7755, 0.397, 0.0727], ["Si", 0.5577, 0.0801, 0.0984], ["O", 0.4689, 0.6183, 0.2342], ["Si", 0.7565, 0.1486, 0.9277], ["Sc", 0.31, 0.7919, 0.8901], ["Si", 0.7261, 0.4143, 0.4222], ["N", 0.779, 0.2913, 0.5001], ["Si", 0.2572, 0.3635, 0.2479], ["N", 0.4069, 0.7948, 0.0582], ["N", 0.6433, 0.1839, 0.0222], ["O", 0.6798, 0.8112, 0.9288], ["O", 0.3618, 0.6232, 0.8809], ["O", 0.4428, 0.7995, 0.7443], ["Si", 0.3338, 0.6031, 0.2849], ["O", 0.6058, 0.6396, 0.0551], ["N", 0.419, 0.0474, 0.0588], ["Si", 0.5271, 0.6909, 0.7071], ["N", 0.2964, 0.7194, 0.3713], ["O", 0.641, 0.5068, 0.5062], ["Si", 0.9634, 0.7454, 0.4461], ["N", 0.4615, 0.5768, 0.6403], ["O", 0.0451, 0.6239, 0.4512], ["O", 0.9906, 0.9907, 0.0937], ["O", 0.7087, 0.9016, 0.4691], ["O", 0.1411, 0.1578, 0.0914], ["Sc", 0.1342, 0.5399, 0.0597], ["Si", 0.362, 0.9223, 0.1196], ["N", 0.7751, 0.1149, 0.3095], ["O", 0.5916, 0.3697, 0.697], ["Sc", 0.0888, 0.3612, 0.8443], ["Sc", 0.2652, 0.3732, 0.4987], ["N", 0.9987, 0.2444, 0.6953], ["Sc", 0.276, 0.0894, 0.9558], ["Sc", 0.5722, 0.1851, 0.6126], ["Si", 0.9416, 0.0397, 0.9675], ["O", 0.2338, 0.4172, 0.9576], ["O", 0.831, 0.8096, 0.096], ["O", 0.325, 0.9065, 0.505], ["N", 0.3116, 0.4686, 0.3423], ["Sc", 0.2961, 0.5416, 0.7345], ["O", 0.1277, 0.6954, 0.9468], ["O", 0.5832, 0.9937, 0.6515], ["Si", 0.0943, 0.6672, 0.81], ["Sc", 0.8183, 0.3157, 0.6799], ["O", 0.3094, 0.9654, 0.8291], ["O", 0.2181, 0.9442, 0.084], ["O", 0.2923, 0.2533, 0.3388], ["O", 0.6341, 0.757, 0.6242], ["Sc", 0.8111, 0.6428, 0.7293], ["Sc", 0.0055, 0.283, 0.1238], ["O", 0.6206, 0.6352, 0.8058], ["Sc", 0.2003, 0.7213, 0.5242], ["Sc", 0.4269, 0.6067, 0.0458], ["N", 0.7217, 0.2139, 0.7985], ["N", 0.1203, 0.4056, 0.1966], ["N", 0.1021, 0.5215, 0.7755], ["O", 0.3492, 0.3285, 0.1365], ["Si", 0.5321, 0.4547, 0.5932], ["O", 0.9018, 0.1875, 0.9799], ["Si", 0.3816, 0.8402, 0.3831], ["O", 0.3755, 0.928, 0.2661], ["Si", 0.3254, 0.2395, 0.7644], ["Sc", 0.4759, 0.2621, 0.3489], ["N", 0.1916, 0.1946, 0.8175], ["Si", 0.7328, 0.8975, 0.0335], ["O", 0.3043, 0.365, 0.6963], ["O", 0.9375, 0.7604, 0.3036], ["O", 0.4065, 0.1502, 0.6815], ["Sc", 0.5574, 0.7678, 0.1887], ["O", 0.5534, 0.1542, 0.2255], ["Sc", 0.1347, 0.0154, 0.4651], ["Sc", 0.5814, 0.3128, 0.8867], ["O", 0.844, 0.7101, 0.5233], ["Sc", 0.7234, 0.2626, 0.1918], ["N", 0.8069, 0.5924, 0.9178], ["Sc", 0.6837, 0.7083, 0.441], ["O", 0.48, 0.4373, 0.9844], ["O", 0.8069, 0.9051, 0.6856], ["N", 0.0198, 0.0162, 0.8459], ["O", 0.9867, 0.4332, 0.9907], ["Si", 0.6872, 0.9016, 0.6109], ["O", 0.2678, 0.6015, 0.1502], ["O", 0.8236, 0.5089, 0.3798], ["Si", 0.3612, 0.355, 0.9956], ["O", 0.2204, 0.5476, 0.5708], ["O", 0.9709, 0.7244, 0.7566], ["O", 0.1995, 0.7335, 0.729], ["N", 0.4001, 0.2461, 0.8976], ["Si", 0.117, 0.0272, 0.1526], ["O", 0.1227, 0.0174, 0.2918], ["N", 0.0511, 0.8476, 0.5109], ["Sc", 0.9899, 0.4545, 0.333], ["O", 0.9738, 0.1483, 0.4675], ["O", 0.5247, 0.809, 0.3776], ["Sc", 0.9813, 0.896, 0.6885], ["O", 0.1879, 0.1955, 0.5364], ["O", 0.1046, 0.0249, 0.6459], ["O", 0.6362, 0.3628, 0.3185], ["Si", 0.6791, 0.6674, 0.9377], ["O", 0.5409, 0.1315, 0.4527], ["Si", 0.053, 0.2451, 0.5485], ["Si", 0.0785, 0.1187, 0.7539], ["O", 0.9066, 0.5905, 0.1424], ["N", 0.7967, 0.0039, 0.9521]]}, "structure_after_r2scan": {"lattice_angstrom": [[11.379, 0.291, 0.049], [0.291, 11.255, -0.074], [0.049, -0.074, 11.183]], "sites_fractional": [["N", 0.0573, 0.3843, 0.4893], ["Sc", 0.3962, 0.9644, 0.6773], ["N", 0.6354, 0.9457, 0.137], ["N", 0.907, 0.3026, 0.2739], ["Sc", 0.0279, 0.526, 0.5969], ["O", 0.719, 0.7103, 0.2621], ["Si", 0.8668, 0.2082, 0.3869], ["Si", 0.8485, 0.7159, 0.1998], ["Si", 0.8585, 0.5014, 0.025], ["O", 0.4578, 0.3566, 0.5166], ["O", 0.861, 0.4967, 0.6753], ["Sc", 0.6548, 0.0219, 0.3363], ["O", 0.7814, 0.3966, 0.0724], ["Si", 0.5595, 0.0807, 0.0996], ["O", 0.4641, 0.6163, 0.2307], ["Si", 0.757, 0.1427, 0.9258], ["Sc", 0.3062, 0.7982, 0.8905], ["Si", 0.7252, 0.414, 0.4215], ["N", 0.7867, 0.295, 0.4989], ["Si", 0.2566, 0.3615, 0.2467], ["N", 0.414, 0.796, 0.0502], ["N", 0.6407, 0.1809, 0.0187], ["O", 0.6787, 0.8093, 0.9271], ["O", 0.3536, 0.6262, 0.8815], ["O", 0.4399, 0.8004, 0.7435], ["Si", 0.3304, 0.6017, 0.2822], ["O", 0.6055, 0.6367, 0.058], ["N", 0.4208, 0.052, 0.0661], ["Si", 0.5265, 0.6889, 0.7075], ["N", 0.2927, 0.7211, 0.371], ["O", 0.6367, 0.503, 0.51], ["Si", 0.9619, 0.7498, 0.4448], ["N", 0.4567, 0.5786, 0.6436], ["O", 0.0463, 0.6255, 0.442], ["O", 0.9972, 0.9825, 0.0944], ["O", 0.7046, 0.8947, 0.4648], ["O", 0.1352, 0.1546, 0.0921], ["Sc", 0.1295, 0.5441, 0.0622], ["Si", 0.3707, 0.9236, 0.1179], ["N", 0.7868, 0.1175, 0.3067], ["O", 0.5881, 0.3649, 0.6968], ["Sc", 0.0914, 0.3686, 0.838], ["Sc", 0.2619, 0.3744, 0.4975], ["N", 0.9995, 0.2477, 0.697], ["Sc", 0.2786, 0.0971, 0.9608], ["Sc", 0.5747, 0.1782, 0.62], ["Si", 0.9426, 0.0346, 0.971], ["O", 0.232, 0.4225, 0.9537], ["O", 0.8362, 0.8049, 0.09], ["O", 0.3261, 0.9091, 0.5043], ["N", 0.3099, 0.4674, 0.3385], ["Sc", 0.2912, 0.5451, 0.7358], ["O", 0.1159, 0.6977, 0.9537], ["O", 0.5789, 0.9881, 0.652], ["Si", 0.0877, 0.6743, 0.8147], ["Sc", 0.8176, 0.3214, 0.6807], ["O", 0.3107, 0.9712, 0.8329], ["O", 0.2274, 0.9446, 0.0818], ["O", 0.2976, 0.2528, 0.3389], ["O", 0.6393, 0.7495, 0.6281], ["Sc", 0.8085, 0.6539, 0.7315], ["Sc", 0.0035, 0.2863, 0.1202], ["O", 0.6154, 0.6318, 0.8102], ["Sc", 0.1963, 0.7199, 0.5237], ["Sc", 0.4267, 0.6096, 0.044], ["N", 0.7249, 0.2103, 0.7956], ["N", 0.1178, 0.4055, 0.1982], ["N", 0.0985, 0.5294, 0.7737], ["O", 0.3433, 0.3213, 0.1305], ["Si", 0.5279, 0.4539, 0.5947], ["O", 0.8935, 0.1815, 0.9898], ["Si", 0.3856, 0.8308, 0.3882], ["O", 0.3968, 0.9109, 0.2639], ["Si", 0.3227, 0.2392, 0.762], ["Sc", 0.4806, 0.2664, 0.3515], ["N", 0.1925, 0.1948, 0.8179], ["Si", 0.7353, 0.8943, 0.0304], ["O", 0.2947, 0.366, 0.6973], ["O", 0.9313, 0.7662, 0.3029], ["O", 0.4053, 0.1502, 0.6754], ["Sc", 0.5533, 0.7648, 0.1956], ["O", 0.5611, 0.1568, 0.2271], ["Sc", 0.1383, 0.0143, 0.4667], ["Sc", 0.579, 0.3109, 0.8856], ["O", 0.8493, 0.7082, 0.5258], ["Sc", 0.7276, 0.2607, 0.1879], ["N", 0.807, 0.5921, 0.9184], ["Sc", 0.6919, 0.6881, 0.4399], ["O", 0.4752, 0.4354, 0.9853], ["O", 0.8039, 0.904, 0.6814], ["N", 0.021, 0.0202, 0.8459], ["O", 0.9887, 0.4309, 0.9869], ["Si", 0.6853, 0.8945, 0.6078], ["O", 0.2652, 0.6022, 0.1471], ["O", 0.8108, 0.5176, 0.3814], ["Si", 0.3584, 0.357, 0.992], ["O", 0.2162, 0.5491, 0.5694], ["O", 0.9647, 0.7326, 0.7595], ["O", 0.1913, 0.739, 0.7339], ["N", 0.4009, 0.2466, 0.8925], ["Si", 0.1195, 0.0231, 0.152], ["O", 0.1314, 0.0123, 0.2915], ["N", 0.0464, 0.8504, 0.5107], ["Sc", 0.9864, 0.4581, 0.3328], ["O", 0.9818, 0.1506, 0.4661], ["O", 0.5237, 0.7824, 0.3927], ["Sc", 0.9793, 0.9021, 0.6892], ["O", 0.1896, 0.1956, 0.5362], ["O", 0.1094, 0.0236, 0.6471], ["O", 0.6382, 0.363, 0.3181], ["Si", 0.6763, 0.6657, 0.94], ["O", 0.5579, 0.1373, 0.4545], ["Si", 0.0547, 0.2485, 0.5494], ["Si", 0.081, 0.12, 0.7557], ["O", 0.9084, 0.5861, 0.1454], ["N", 0.8018, 0.9966, 0.9498]]}, "run_times": ["r²SCAN and HSE06 on the channel's crystal in our DFT code (8 atoms): 8 s on 16 vCPUs (Intel Xeon).", "melt, quench and vibrations of the glass with PET-MAD, 6 runs (116 atoms): 2,148 to 4,333 s each on 4 vCPUs (AMD EPYC).", "r²SCAN relaxation of the glass in our DFT code, 6 runs (116 atoms): 137 to 401 s each on 16 vCPUs (AMD EPYC, Intel Xeon).", "levels of the glass in our DFT code, once with HSE06 and twice with dielectric-dependent PBE0, 6 runs (116 atoms): 233 to 393 s each on 16 vCPUs (AMD EPYC, Intel Xeon).", "melt and quench of the insulator on the channel with PET-MAD, 10 runs (289 atoms): 1,191 to 6,418 s each on 16 vCPUs (AMD EPYC, Intel Xeon).", "r²SCAN relaxation of the stack in our DFT code, 10 runs (385 atoms): 207 to 431 s each on 16 vCPUs (Intel Xeon)."]}